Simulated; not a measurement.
{"formula": "Cu3MoO3F3", "space_group": "R3", "property": "dielectric response", "method": {"name": "r²SCAN perturbation theory, at 0 K", "program": "dft", "known_error": "In our tests against measurements, in r²SCAN, electronic permittivities over 5, in transition metals' compounds, were typically 16% too high (12 crystals), and static ones under 20 in those compounds were 13% off (10, mostly measured at room temperature)."}, "notes": ["In our tests on crystals that have gaps under 1.5 eV and no Pb or Bi, the electronic permittivity was up to 40% off.", "Our six compounds of Cu had electronic permittivities 15 to 38% too high.", "The indices and the reflectance, at normal incidence, hold well below the gap and above the vibrations, and the polarisability is by Clausius and Mossotti's relation. A single permittivity is a mean over directions, and the single index and the reflectance follow from the mean electronic permittivity. The principal indices are listed lowest first, and the birefringence is their spread.", "Tensors have x along a and y in the plane of a and b, and a Born tensor is that of the atom at its site's listed position, with a row for each direction of the field. An element's sites are numbered in the structure's order.", "The listed frequencies are harmonic, at Γ and transverse, with each degenerate set given once. Stability away from Γ wasn't calculated.", "The remaining notes are on the crystal's structure and ground state.", "r²SCAN binds monovalent Cu in oxides too weakly against divalent Cu and the metal, by about 0.1 eV for each Cu atom in our test against measurement. So it makes Cu₂O unstable against CuO and Cu, though the real one is stable.", "r²SCAN puts Cu's and Ag's filled d levels too high, so such a compound's gap is typically 0.8 to 1.5 eV too narrow, and can close."], "caution": "Some of these results are doubtful; see the notes after them.", "values": {"static_permittivity": 17.2, "electronic_permittivity": 9.33, "ionic_permittivity": 7.92, "refractive_index": 3.05, "principal_refractive_indices": [2.388, 3.338, 3.338], "birefringence": 0.95, "reflectance_below_the_gap": 0.257, "electronic_polarisability_Å3_per_formula_unit": 21.0, "static_permittivity_tensor": [[17.0, 0, 0], [0, 17.0, 0], [0, 0, 17.7]], "electronic_permittivity_tensor": [[11.1, 0, 0], [0, 11.1, 0], [0, 0, 5.7]], "born_charges_e": [{"site": "Cu1", "mean": 1.15, "tensor": [[1.47, 0.05, 0], [-0.05, 1.47, 0], [0, 0, 0.52]]}, {"site": "Cu2", "mean": 0.85, "tensor": [[0.79, -0.12, 0], [0.12, 0.79, 0], [0, 0, 0.97]]}, {"site": "Cu3", "mean": 0.79, "tensor": [[0.49, -0.09, 0], [0.09, 0.49, 0], [0, 0, 1.37]]}, {"site": "Mo", "mean": 6.72, "tensor": [[7.36, -0.39, 0], [0.39, 7.36, 0], [0, 0, 5.46]]}, {"site": "O", "mean": -1.7, "tensor": [[-1.2, 1.32, 0.59], [1.13, -2.79, -1.0], [0.14, -0.04, -1.1]]}, {"site": "F", "mean": -1.47, "tensor": [[-1.96, -0.12, -0.84], [-0.3, -0.79, -0.09], [-0.67, 0.16, -1.67]]}], "infrared_active_frequencies_cm-1": [59, 61, 78, 100, 109, 143, 194, 208, 217, 294, 300, 319, 385, 428, 444, 451, 702, 746], "permittivity_that_each_adds": [0.1, 1.12, 0.15, 1.78, 0.54, 0.78, 0.17, 0.07, 0.1, 0.39, 0.61, 0.21, 0.64, 0.0, 0.05, 0.31, 0.89, 0.02], "other_optical_frequencies_cm-1": [], "highest_polar_longitudinal_frequency_cm-1": 751}, "structure": {"cell": {"a": 5.451, "c": 13.937}, "sites": [["Cu", "3a", 0, 0, 0], ["Cu", "3a", 0, 0, 0.1985], ["Cu", "3a", 0, 0, 0.5399], ["Mo", "3a", 0, 0, 0.7918], ["O", "9b", 0.0012, 0.2963, 0.8528], ["F", "9b", 0.0564, 0.6672, 0.358]], "relaxed_in": "r²SCAN", "starting_structure": "a calculated one from the Open Quantum Materials Database"}, "ground_state": {"method": "r²SCAN", "program": "dft", "energy_above_hull_meV_per_atom": 93, "magnetic_order": "none"}, "notes_on_the_results": {"notes": ["The k-mesh may be coarse for the vibrations. It wasn't refined further, since a small error in their forces would change the static permittivity by under 4%.", "The least direct gap is only 0.85 eV in r²SCAN, whose gaps are usually too narrow, so the electronic permittivity and the figures that grow with it may be too large. In our tests r²SCAN's ε∞ was 7% above measurement in GaAs, but 29% in Cu₂O, whose band edge has d states.", "Of the 7.92 that the ions add to the mean permittivity, 1.78 comes from the vibration at 100 cm⁻¹ (kinetic energy 62% Cu, 17% F and 13% Mo), 1.12 from that at 61 cm⁻¹ (88% Cu) and 0.89 from that at 702 cm⁻¹ (86% O and 14% Mo). The lowest vibration that adds 0.1 or more is at 59 cm⁻¹ (98% Cu), and adds 0.10. The polar vibrations' mean frequency, weighted by what each adds and taken over inverse squares, is 111 cm⁻¹.", "The lowest optical vibration's kinetic energy is 98% Cu, and the highest one's 94% O.", "In this method a strain lowers the structure's energy, so it is mechanically unstable, and these values are for it undistorted.", "The remaining notes are on the crystal's structure and ground state.", "The crystal's relaxation moved far from the starting structure."]}, "run_times": {"this_property": ["r²SCAN DFPT Γ-point phonons, permittivity and Born charges with their ground state (10 atoms, 6×6×6 k-mesh, further k-points of its own for the field's response): 81 s on 16 vCPUs (Intel Xeon)."]}}